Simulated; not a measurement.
{"formula": "Li4CoSiO6", "space_group": "C2", "property": "orbital make-up of the electronic states", "method": {"name": "r²SCAN+U (U = 2.3 eV on Co), with Löwdin's projections of the states", "program": "our DFT code", "known_error": "In our tests on eleven compounds of Cr to Ni, VASP's U, which acts on other orbitals than our DFT code's, gave the d states 1 to 9 points more of the valence edge, in one made the lowest empty state another band's, and moved the d states' centre up by up to 0.4 eV and the anion's p down by up to 0.6 in the five where those were compared, while another choice of orbitals often changes a share by 10 to 60% of itself."}, "notes": ["Our DFT code projects the states on free atoms' orbitals, made orthogonal by Löwdin's method, and our own script averages over energy, so counts and shares are approximate.", "A shell's centre is the mean energy of the middle 80% of its filled states, over all its element's atoms, and its marks are the means around their 10% and 90% points. Its count includes its share of the bonds, so a formally empty shell has one too.", "What a shell has below the lowest energy that is counted, as in the 2s bands of N, O and F, is left out, so its count can be short.", "Energies are from the valence-band top, and states are counted down to −12 eV. A shell may have gaps between its marks, so its centre is a mean and needn't be a level. Weight in a distant band can pull a mark far out, and the centre too.", "The U lowers the filled states of the shell that it acts on and raises the empty ones, so these figures depend on its size.", "The shares of the highest filled and the lowest empty state are means over any states that are degenerate with them. Those within 0.3 eV can differ, since a flatter band nearby can outweigh that state.", "The rest of the states lies in shells that aren't named, such as most elements' outer s, or in no orbital, as between the atoms. Most metals' empty p shells aren't projected on, so their neighbours' counts and shares take in part of that weight.", "The remaining notes are on the crystal's structure and ground state.", "In our tests on oxides, the gap in r²SCAN with a U missed measured ones by 0.5 eV on average, and was about as often too wide as too narrow.", "r²SCAN+U can choose the wrong magnetic order, or give one to a crystal that really has none."], "caution": "The crystal's structure or ground state is in some doubt; see the notes after the results.", "structure": {"cell": {"a": 4.815, "b": 8.271, "c": 4.954, "beta": 109.55}, "sites": [["Li", "2a", 0, 0, 0], ["Li", "2a", 0, 0.3205, 0], ["Li", "2a", 0, 0.647, 0], ["Li", "2b", 0, 0.1558, 0.5], ["Co", "2b", 0, 0.4875, 0.5], ["Si", "2b", 0, 0.8254, 0.5], ["O", "4c", 0.2088, 0.6649, 0.7186], ["O", "4c", 0.2364, 0.8377, 0.285], ["O", "4c", 0.2428, 0.9722, 0.7197]], "relaxed_in": "r²SCAN+U (U = 2.3 eV on Co)", "starting_structure": "a calculated one from the Open Quantum Materials Database"}, "values": {"filled_shells": {"Co 3d": {"electrons_per_atom": 7.0, "centre_eV": -3.39, "lower_mark_eV": -5.9, "upper_mark_eV": -0.7}, "Si 3p": {"electrons_per_atom": 0.8, "centre_eV": -4.89, "lower_mark_eV": -5.9, "upper_mark_eV": -2.3}, "O 2p": {"electrons_per_atom": 5.1, "centre_eV": -2.81, "lower_mark_eV": -5.7, "upper_mark_eV": -0.8}}, "shares_within_0.3_eV_of_the_valence_band_top_percent": {"O 2p": 76, "Co 3d": 23, "the rest": 2}, "shares_within_0.3_eV_of_the_conduction_band_bottom_percent": {"Co 3d": 79, "O 2p": 19, "the rest": 2}, "shares_of_the_highest_filled_state_percent": {"O 2p": 79, "Co 3d": 20, "the rest": 1}, "shares_of_the_lowest_empty_state_percent": {"Co 3d": 81, "O 2p": 15, "the rest": 3}, "other_spins_edge_below_the_valence_band_top_eV": 0.13, "other_spins_edge_above_the_conduction_band_bottom_eV": 0.31, "top_and_bottom_have_opposite_spins": false}, "ground_state": {"method": "r²SCAN+U", "program": "our DFT code", "energy_above_hull_meV_per_atom": 32, "magnetic_order": "ferromagnetic", "kind_of_order_is_decided_in_this_method": false}, "notes_on_the_results": {"notes": ["The remaining notes are on the crystal's structure and ground state.", "The magnetic order is undecided, since the lowest states are too close to rank with confidence.", "The gap depends on the order: in r²SCAN+U and on the same k-points, another state, with opposed spins and no net moment, has a gap that is 0.11 eV wider.", "The electrons with a U may settle in several states, and this is the lowest that a search found in this cell."]}, "run_times": {"this_property": ["Our DFT code, r²SCAN+U single point with density of states (12 atoms, 294 k-points, 2,352-point k-mesh for the density of states, spin-polarised): 99 s on 16 vCPUs (Intel Xeon)."]}}